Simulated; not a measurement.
{"formula": "YZnGe", "space_group": "P6_3/mmc", "property": "Seebeck coefficient against doping and temperature", "of": {"carriers": "electrons"}, "method": {"name": "Boltzmann equation at a constant relaxation time, on r²SCAN's bands with spin–orbit coupling", "program": "The DFT code and BoltzTraP2 26.3.1", "known_error": "In our tests on six undoped semimetals at 300 K, it had the wrong sign in four, and missed the measured coefficients by 9 to 177 μV/K. In later tests with the DFT code on ScAs and WSi₂, whose bands overlap by over 1 eV, it had the right signs, and missed their small coefficients by up to 7 μV/K. Our only test on a doped crystal whose bands overlap by over 0.1 eV in r²SCAN was Cu₃SbSe₄, which is really a semiconductor, and there it missed measured coefficients by up to 340 μV/K. Our checks add no k-points between the lines that a note describes, so a value can occasionally be off by several times what they show, above all where many bands cross near an edge, as in a supercell."}, "notes": ["Each mass is that of one parabolic band with as many electrons and the same conductivity or Seebeck coefficient. Those are of the electrons alone, and count the undoped crystal's own among them.", "The values without an axis are for grains of all orientations side by side.", "While one sign of carrier conducts, the coefficient depends on how the relaxation time changes with energy, and not on its length. The second set of values has scattering in proportion to the density of states, which in doped crystals missed measurements by more, nearly always falling short, and sometimes had the wrong sign. Among undoped semimetals it had the measured sign in CoSi, NbP, NbAs, TaAs and ScAs, but on r²SCAN's bands not in Fe₂VAl.", "Doping only moves the Fermi level in the static crystal's bands, which is crude at 10²¹ per cm³. Phonon drag and polarons are left out, and whether the crystal can be so doped or so heated isn't calculated."], "caution": "Some of these results are doubtful; see the notes after them.", "values": {"net_doping_per_cm3": [1e+18, 1e+19, 1e+20, 1e+21], "seebeck_coefficient_microvolt_per_K": {"300 K": [-8, -8, -8, -6], "600 K": [-14, -14, -14, -11], "900 K": [-18, -18, -18, -16]}, "seebeck_coefficient_with_scattering_by_density_of_states_microvolt_per_K": {"300 K": [-2, -2, -2, 8], "600 K": [-2, -1, 0, 11], "900 K": [-2, -1, 0, 10]}, "seebeck_coefficient_by_axis_microvolt_per_K": {"a": {"300 K": [-11, -11, -10, -8], "600 K": [-19, -19, -19, -16], "900 K": [-26, -26, -25, -23]}, "c": {"300 K": [0, 0, 0, 5], "600 K": [4, 4, 4, 12], "900 K": [9, 10, 10, 18]}}, "conductivity_over_relaxation_time_1e18_per_ohm_m_s": {"300 K": [150, 150, 150, 170], "600 K": [150, 150, 150, 160], "900 K": [150, 150, 150, 160]}, "conductivity_over_relaxation_time_by_axis_1e18_per_ohm_m_s": {"a": {"300 K": [180, 180, 180, 210], "600 K": [180, 180, 180, 200], "900 K": [180, 180, 180, 200]}, "c": {"300 K": [91, 91, 91, 90], "600 K": [91, 91, 91, 87], "900 K": [90, 90, 89, 85]}}, "undoped_seebeck_coefficient_microvolt_per_K": {"300 K": -8, "600 K": -14, "900 K": -18}, "undoped_seebeck_coefficient_with_scattering_by_density_of_states_microvolt_per_K": {"300 K": -2, "600 K": -2, "900 K": -2}, "undoped_seebeck_coefficient_by_axis_microvolt_per_K": {"a": {"300 K": -11, "600 K": -19, "900 K": -26}, "c": {"300 K": 0, "600 K": 4, "900 K": 9}}, "undoped_conductivity_over_relaxation_time_1e18_per_ohm_m_s": {"300 K": 150, "600 K": 150, "900 K": 150}, "undoped_conductivity_over_relaxation_time_by_axis_1e18_per_ohm_m_s": {"a": {"300 K": 180, "600 K": 180, "900 K": 180}, "c": {"300 K": 91, "600 K": 91, "900 K": 90}}, "undoped_carriers_of_each_sign_per_cm3": {"300 K": 1.2e+21, "600 K": 1.3e+21, "900 K": 1.3e+21}, "fermi_level_above_the_conduction_band_bottom_eV": {"300 K": [0.43, 0.43, 0.44, 0.54], "600 K": [0.42, 0.43, 0.44, 0.53], "900 K": [0.42, 0.42, 0.43, 0.52]}, "conductivity_mass_in_electron_masses": {"300 K": [0.4, 0.4, 0.41, 0.47], "600 K": [0.42, 0.42, 0.42, 0.49], "900 K": [0.45, 0.45, 0.45, 0.52]}, "seebeck_mass_in_electron_masses": {"300 K": [0.92, 0.92, 0.92, 0.76], "600 K": [0.88, 0.88, 0.87, 0.77], "900 K": [0.86, 0.85, 0.85, 0.79]}, "highest_power_factor_over_relaxation_time_1e10_W_per_m_K2_s": {"300 K": null, "600 K": 3.1, "900 K": null}, "doping_at_that_power_factor_per_cm3": {"300 K": null, "600 K": 1e+17, "900 K": null}, "seebeck_coefficient_at_that_power_factor_microvolt_per_K": {"300 K": null, "600 K": -14, "900 K": null}, "overlap_of_these_bands_eV": 1.33}, "structure": {"cell": {"a": 4.189, "c": 15.889}, "sites": [["Y", "2a", 0, 0, 0], ["Y", "2b", 0, 0, 0.25], ["Zn", "4f", "1/3", "2/3", 0.1464], ["Ge", "4f", "1/3", "2/3", 0.6146]], "relaxed_in": "r²SCAN", "starting_structure": "a calculated one from the Materials Project"}, "ground_state": {"method": "r²SCAN", "program": "dft", "energy_above_hull_meV_per_atom": 0, "magnetic_order": "none"}, "notes_on_the_results": {"notes": ["The undoped crystal's own electrons and holes change the coefficient by 10 μV/K or more up to 10²¹ per cm³ at 300 K, up to 10²¹ at 600 K and up to 10²¹ at 900 K, and the second set's often at heavier doping and lower temperature too. Those values hang on the overlap, and on giving electrons and holes the same relaxation time. r²SCAN can close a real gap. HSE06 gives these bands no gap.", "The bands have an overlap of 1.33 eV, against an overlap of 1.26 eV without spin–orbit coupling. A narrow gap or an overlap can change much with the method, and these results with it.", "The sums count the calculated bands' states within 1.2 eV of the band edges, with BoltzTraP2's limit on the Fermi function's argument (fd._FD_XMAX) set to 60. For the second set, our script finds the mean squared velocity at each energy in bins of 0.005 meV, on up to eight randomly shifted k-meshes.", "BoltzTraP2 interpolated the bands from 1,654 k-points that symmetry leaves distinct, and misses further points in and around the overlap by about 2 meV. The crystal's lattice planes lie up to 15.9 Å apart, so each k-point near a band edge was put on a line of 12 across the zone, at right angles to those planes. As a check, the sums were repeated with lines of half as many, and with a Fourier series that is smoother from one line to the next, and on a coarser mesh of the interpolated bands, each time with other random shifts. That changes the given tables of Seebeck coefficients and conductivities by 2% or less, with a coefficient's size taken as at least 86 μV/K and at most 500. Any that it changes by over 5%, or doesn't give, is null, as is an axis's coefficient wherever its conductivity is. So is any mass or power factor that rests on one, or itself changes by over 10%, or whose best doping isn't settled.", "If the real crystal has a gap, even HSE06 may leave it too narrow or closed, since the structure was relaxed without one, which can move the bonds that set it.", "The undoped values hang on the overlap, and the coefficient above all on the assumption that electrons and holes have the same relaxation time.", "The highest power factor is sought among the dopings of 10¹⁷ to 10²¹ per cm³ that give the coefficient the carriers' own sign, and leave the Fermi level within 0.5 eV of the overlap. At 600 K it is still rising at one of those limits. At 600 K its coefficient is under 100 μV/K in size, so the carriers' own conduction of heat would leave a poor thermoelectric.", "The remaining notes are on the crystal's structure and ground state.", "Learned potentials relaxed some other structures of this formula and put them higher, and DFT didn't calculate them, so one may still be lower."]}, "run_times": {"this_property": ["r²SCAN+SOC single point with band energies, 11 runs (12 atoms, 300 k-points): from 22 s (bands at 24 k-points) to 3.7 min (bands at 204 k-points) on 16 vCPUs, summing to 13 min.", "BoltzTraP2, band interpolation and Boltzmann transport, 4 runs (12 atoms, 23 bands): from 86 s to 2.8 min (both of those: 1,654 irreducible k-points) on 4 vCPUs (AMD EPYC), summing to 9.2 min.", "Together these used 4.1 vCPU-hours."]}}